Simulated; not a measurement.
{"formula": "SrIrB", "space_group": "Cmce", "property": "optical response and colour of a metal", "method": {"name": "r²SCAN", "program": "dft", "known_error": "In our tests on 21 metals, its reflectance near 633 nm missed the measured one by 4 percentage points in the median, but by 19 to 28 in copper, TiN and AuAl₂, and in an earlier test by 38 in VN."}, "notes": ["The spectrum is that of independent particles, without local fields or spin–orbit coupling. The free electrons' damping isn't calculated, but taken as 0.1 eV. The transitions between bands are smeared by 0.1 eV, and their lifetimes, which would smooth peaks and dips, are left out.", "A reflectance is a flat surface's at normal incidence, and the colour is that of its mirror reflection in daylight. They and ε are means over polarisations. The film is free-standing and has that mean ε, and the sunlight is AM1.5G. The sphere is far smaller than the wavelength, and a value for a range is a mean over photon energy.", "The lowest plasmon is taken as the first energy at which ε₁ rises through zero with an ε₂ under 2, or under 5 if that zero is sharp. The strongest peak of energy loss can lie far higher. Over 8 eV ε₁ often grazes zero, so the plasmon can be many eV wide, and another zero could have counted. Its energy hasn't been tested against measurement."], "structure": {"cell": {"a": 9.496, "b": 7.079, "c": 7.041}, "sites": [["Sr", "8d", 0.1886, 0, 0], ["Ir", "8f", 0, 0.1384, 0.3632], ["B", "8f", 0, 0.1547, 0.6575]], "relaxed_in": "r²SCAN", "starting_structure": "a guess, made by putting other elements into another crystal's structure, and relaxing or resizing it with learned potentials"}, "values": {"unscreened_plasma_energy_of_free_electrons_eV": 2.55, "least_unscreened_plasma_energy_over_polarisations_eV": 1.32, "polarisation_of_plasmon_and_onset": "along b", "lowest_plasmon_eV": 10.91, "interband_onset_eV": null, "reflectance_percent": {"450 nm": 45, "550 nm": 45, "633 nm": 44, "650 nm": 45}, "permittivity_at_633_nm": {"ε1": 1.3, "ε2": 12}, "interband_ε2": {"0.5 eV": 63, "0.75 eV": 16, "1 eV": 21, "1.25 eV": 21, "1.5 eV": 16, "2 eV": 12, "3 eV": 8.1, "5 eV": 4.6}, "colour_CIELAB": {"L*": 72, "a*": 0, "b*": -1, "C*": 1}, "sunlight_absorbed_by_an_opaque_piece_percent": 52, "daylight_through_a_10_nm_film_percent": 37, "width_of_hyperbolic_range_eV": 0.0, "absorption_of_a_small_sphere_in_water_um2_per_um3": {"400 to 700 nm": 17, "700 to 1350 nm": 5.9}, "mean_interband_ε2_from_800_to_2500_nm": 23}, "ground_state": {"method": "r²SCAN", "program": "dft", "energy_above_hull_meV_per_atom": 14, "magnetic_order": "none"}, "notes_on_the_results": {"notes": ["The free electrons' plasma energy is 2.55 eV (1.3 along a, 3.0 along b and 2.9 along c). The plasmon is given for light polarised along b, where the crystal conducts best. That polarisation's ε₁ first rises through zero at 0.88 eV, but with an ε₂ of 22 that is too damped to count as a plasmon. The lowest zero that is sharp, or has little loss, is the plasmon at 10.91 eV.", "Up to 8 eV, the mean ε₂ of the transitions between bands has local peaks of 23 at 1.1 eV and 5.2 at 6.8 eV. For light polarised along b, the ε₂ of the transitions between bands is already over 1 at 0.3 eV, the lowest energy that is looked at, so no onset is given. A clear window, in which it stays under 1 just above the plasmon, is looked for only where the plasmon lies under 5 eV.", "At 633 nm, by axis, ε is 7.6 + 5.6i along a, −0.99 + 15i along b and −2.6 + 16i along c. Depending on the polarisation, it reflects 28% along a, 50% along b and 53% along c, a contrast of 25 points.", "The absorption of a small sphere of it in water has no strong, clear peak between 0.5 and 5 eV, but rises to 67 μm² per μm³ by 5 eV. The sphere's plasmon needs ε₁ near −3.5 and a small ε₂.", "From 1.06 eV to 5.34 eV, ε₁ is negative for one polarisation and positive for another, and that is the widest of several such stretches. But to count as hyperbolic it has to be larger in size than ε₂ in both, and no such range is 0.05 eV wide. Within that stretch it comes nearest at 3.16 eV, where ε is 9.5 + 8.2i along a, −4.2 + 8.5i along b and −3.0 + 8.0i along c."]}, "run_times": {"this_property": ["r²SCAN single point with independent-particle optics (12 atoms, 288 k-points, 144-point k-mesh for the optics, 171 bands, k·p interpolation between the k-points): 2.6 min on 4 vCPUs (AMD EPYC)."]}}